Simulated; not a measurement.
{"formula": "Na2Ag2NpSe4", "space_group": "C2/m", "property": "magnetic ground state among collinear orders", "method": {"name": "r²SCAN", "program": "dft", "known_error": "On compounds of Ce, Yb and the actinides in our tests, it told rightly whether a magnet has a net moment or is an antiferromagnet in 29 of 41, and gave moments to 30 of 43 that have no magnetic order."}, "notes": ["The moments are spins alone, and a site's is that within a sphere whose radius is about 0.4 of its atom's shortest bond.", "A label such as Se1 counts that element's sites, in the structure's order.", "The values with spin–orbit coupling rest on a further run, with no atom moved and the spins started along c. All the others leave it out. A small change in an actinide's spin doesn't show that the coupling matters little.", "A partly filled 5f shell has several states in r²SCAN, and a calculation can end in one that is up to 0.1 eV per atom above the lowest, with another gap and another ranking of the magnetic orders.", "The moments on neptunium are the spins alone, without the orbital moment, which opposes the spin and is usually as large or larger. The real moments on neptunium, and their order, may be quite different, or they may vanish.", "The fillings of the 5f orbitals in these states weren't compared, so some of the difference between them may not be a coupling of the spins.", "r²SCAN puts the filled 5f levels of neptunium too high and the empty ones too low, so the real gap may be much wider than r²SCAN's."], "caution": "Some of these results are doubtful; see the notes after them.", "structure": {"cell": {"a": 15.309, "b": 4.168, "c": 7.753, "beta": 116.64}, "sites": [["Na", "4i", 0.1434, 0, 0.5553], ["Ag", "4i", 0.3195, 0, 0.0244], ["Np", "2a", 0, 0, 0], ["Se", "4i", 0.2076, 0, 0.2202], ["Se", "4i", 0.4943, 0, 0.7393]], "relaxed_in": "r²SCAN", "starting_structure": "a calculated one from the Alexandria database"}, "values": {"magnetic_order": "antiferromagnetic", "kind_of_order_is_decided_in_this_method": true, "net_moment_μB_per_formula_unit": 0.0, "site_moments_μB": {"Np": [3.11, -3.11], "Se1": [0.05, -0.05]}, "with_spin_orbit": {"sizes_of_spin_moments_μB": {"Np": 2.93}}, "without_it_on_the_same_k_points": {"sizes_of_spin_moments_μB": {"Np": 3.11}}, "list_of_orders": [{"order": "the ground state's order (spins opposed in all of the Np–Np pairs at 4.16 Å, all at 7.75 Å and half at 7.90 Å)", "energy_meV_per_magnetic_atom": -71}, {"order": "spins opposed in all of the Np–Np pairs at 4.16 Å, none at 7.75 Å and half at 7.90 Å", "energy_meV_per_magnetic_atom": -69}, {"order": "spins opposed in none of the Np–Np pairs at 4.16 Å, all at 7.75 Å and all at 7.90 Å", "energy_meV_per_magnetic_atom": 0.0}, {"order": "parallel spins", "energy_meV_per_magnetic_atom": 0}]}, "ground_state": {"method": "r²SCAN", "program": "dft", "energy_above_hull_meV_per_atom": 7}, "notes_on_the_results": {"notes": ["By their coarse meshes of k-points, the list's energies can be several meV off.", "Spins are opposed in all of the Np–Np pairs at 4.17 Å. The spins form alternating (1 1 −1) layers, 3.7 Å apart.", "This is the lowest state found from six collinear starts. The list's distances and energies, per Np, are from rougher runs with fewer k-points, on the structure relaxed from parallel spins. With the two compared states relaxed and with the full k-points, this state lies 75 meV per Np below parallel spins. The list leaves out further states, from +0.3 up."]}}